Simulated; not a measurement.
{"formula": "Zr3NbC4", "space_group": "R-3m", "property": "surface energy and work function", "of": {"face": "(0 0 0 1)", "termination": "half a plane of Nb, with C at 1.26 Å beneath it as cut"}, "method": {"name": "r²SCAN on a slab", "program": "dft", "known_error": "In our r²SCAN tests, work functions were 0.2 eV too low on average and up to 0.7 (37 faces of 16 crystals), and five elements' mean surface energies within 21% of measurement; compounds' are untested."}, "notes": ["The surface stress is rough: in our test on one face of a metal, it went from 0.8 to 1.9 N/m with the mesh and the thickness.", "The cut leaves half of one plane on each side, and a face that ends in a whole plane can have very different values.", "The cut breaks 32.1 Nb–C (2.28 Å), 32.1 Zr–Nb (3.26 Å) and 21.4 Nb–Nb (3.29 Å) bonds per nm², for the two new faces together.", "The slab is bare and stoichiometric. A learned potential (PET-OMat) chose its cut and starting positions, from which r²SCAN relaxed it. A reconstruction may have been missed, and no other thickness was tried."], "values": {"surface_energy_J_per_m2": 3.84, "work_function_eV": 2.92, "tensile_surface_stress_averaged_over_directions_N_per_m": -2.7, "outer_atoms_move_out_from_slab_middle_A": {"Nb": -0.29}}, "structure": {"cell": {"a": 3.286, "c": 32.248}, "sites": [["Zr", "3a", 0, 0, 0], ["Zr", "6c", 0, 0, 0.2487], ["Nb", "3b", 0, 0, 0.5], ["C", "6c", 0, 0, 0.1277], ["C", "6c", 0, 0, 0.3759]], "relaxed_in": "r²SCAN", "starting_structure": "a calculated one from the Materials Project", "slab": {"atoms": 16, "thickness_A": 10.7, "surface_cell": {"a": 3.29, "b": 5.69, "gamma": 90.0}}}, "ground_state": {"method": "r²SCAN", "program": "dft", "energy_above_hull_meV_per_atom": 7, "magnetic_order": "none"}, "run_times": {"this_property": ["The learned potential PET-OMat, first guess at the structure, which DFT may not use (8 atoms): 13 s on 4 vCPUs (Intel Xeon).", "The learned potential PET-OMat, screening and relaxations of candidate slabs, 3 runs (at most 112 atoms): from 18 s (1 face) to 2.4 min (14 faces) on 16 vCPUs, summing to 3.3 min.", "r²SCAN relaxation in a fixed cell (40 atoms, 33 k-points, cell with vacuum, 6 steps): 19 s on 16 vCPUs (AMD EPYC).", "r²SCAN single point, 2 runs: 66 s (40 atoms, 85 k-points, cell with vacuum) and 8.5 min (8 atoms, 2,380 k-points) on 4 vCPUs (AMD EPYC).", "r²SCAN relaxation in a fixed cell, 3 runs (cell with vacuum): from 9 s (16 atoms, 77 k-points, 6 steps) to 54 s (64 atoms, 24 k-points, 6 steps) on 16 vCPUs (AMD EPYC), summing to 91 s.", "r²SCAN single point, 5 runs: from 11 s (16 atoms, 170 k-points, cell with vacuum) to 69 s (64 atoms, 45 k-points, cell with vacuum) on 16 vCPUs (AMD EPYC), summing to 3.3 min.", "r²SCAN single point (8 atoms, 2,040 k-points): 70 s on 4 vCPUs (AMD EPYC).", "Together these used 3.0 vCPU-hours.", "These runs were for 4 cuts of its faces together."]}}